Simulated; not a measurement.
{"formula": "CsAgOsBr6", "space_group": "P312", "property": "effective masses", "method": {"name": "r²SCAN+rVV10 without spin–orbit coupling or phonons, as the bare bands' conductivity masses, averaged over each edge's carriers at 300 K", "program": "The DFT code and BoltzTraP2 26.3.1"}, "notes": ["A carrier's mass is the harmonic mean over directions.", "The distance to the next band is the least at one k-point, among the states within 0.1 eV of the edge.", "The moments are held in their order, which a real crystal may have lost at 300 K. Another order, even of nearly the same energy, can halve or double a heavy mass.", "Values are capped at 50 mₑ. A heavier mass is only rough, and the interpolation's noise can make it far too light.", "The remaining notes are on the crystal's structure and ground state.", "The ground state's two gaps alone don't show whether spin–orbit coupling has inverted the bands.", "Without a U, the gap in r²SCAN+rVV10 of a compound with moments on an open d shell can be several times too narrow.", "With spin–orbit coupling a gap in r²SCAN+rVV10 is usually too narrow, unless the bands are inverted, so it needn't be nearer the real one than the gap without.", "The magnetic orders were compared without spin–orbit coupling, which is strong on Os, and can change which is lowest.", "r²SCAN+rVV10 can choose the wrong magnetic order, or give one to a crystal that really has none."], "caution": "Some of these results are doubtful; see the notes after them.", "values": {"electron_mass_mₑ": 15, "electron_masses_by_direction_mₑ": {"in the ab plane": 10, "along c": "over 50"}, "electron_density_of_states_mass_mₑ": 12, "effective_density_of_conduction_states_at_300_K_per_cm3": 1.1e+21, "distance_to_the_next_conduction_band_of_its_spin_eV": 0.06, "hole_mass_mₑ": 4.2, "hole_masses_by_direction_mₑ": {"in the ab plane": 2.8, "along c": "over 50"}, "hole_density_of_states_mass_mₑ": 5.1, "effective_density_of_valence_states_at_300_K_per_cm3": 2.9e+20, "distance_to_the_next_valence_band_of_its_spin_eV": 0.28}, "structure": {"cell": {"a": 6.973, "c": 7.836}, "sites": [["Cs", "1a", 0, 0, 0], ["Ag", "1d", "1/3", "2/3", 0.5], ["Os", "1f", "2/3", "1/3", 0.5], ["Br", "6l", 0.3839, 0.0364, 0.6852]], "relaxed_in": "r²SCAN+rVV10", "starting_structure": "a calculated one from the Alexandria database"}, "ground_state": {"method": "r²SCAN+rVV10", "program": "dft", "energy_above_hull_meV_per_atom": 97, "magnetic_order": "antiferromagnetic", "kind_of_order_is_decided_in_this_method": false}, "notes_on_the_results": {"notes": ["Spin–orbit coupling, which is left out, takes much of r²SCAN+rVV10's gap, so the real masses may be far from these, and even several times lighter.", "Electrons: 10.0 mₑ in the ab plane and 59000 along c, with a harmonic mean of 15.0. Their density-of-states mass, with all bands and valleys, is 12.3 mₑ. At the edge's own wavevector, the next band of its spin lies 0.18 eV higher. Among the states within 0.1 eV of the edge, that vertical distance falls to about 0.06 eV.", "Holes: 2.83 mₑ in the ab plane and 510 along c, with a harmonic mean of 4.24. Their density-of-states mass, with all bands and valleys, is 5.13 mₑ. At the edge's own wavevector, the next band of its spin lies 0.43 eV lower. Among the states within 0.1 eV of the edge, that vertical distance falls to about 0.28 eV.", "The gap of these bands, 0.26 eV, is well under HSE06's, 1.27, so their edges may be other states than the real ones, or have other shapes.", "The magnetic cell is twice as large as the crystal's primitive cell. That folds the bands, so the next band can be the same one, brought from another wavevector.", "The remaining notes are on the crystal's structure and ground state.", "The magnetic order is undecided, since the lowest states are too close to rank with confidence.", "The gap depends on the order: in r²SCAN+rVV10 and on the same k-points, another state, with a net moment of 2.0 μB per formula unit, has a gap that is 0.05 eV narrower."], "on_the_method": {"known_error": "We have no test on magnets or on bands as narrow as its electrons' and holes', whose masses depend strongly on the functional, and whose real carriers often hop as small polarons."}}, "run_times": {"this_property": ["r²SCAN+rVV10 single point with band energies, 5 runs (18 atoms, 75 k-points, spin-polarised): from 31 s (bands at 17 k-points) to 4.0 min (bands at 320 k-points) on 16 vCPUs (Intel Xeon), summing to 9.2 min.", "BoltzTraP2, band interpolation and Boltzmann transport (18 atoms, 10 bands, 77 irreducible k-points): 3 s on 4 vCPUs (AMD EPYC).", "Together these used 2.4 vCPU-hours."]}}